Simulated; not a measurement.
{"formula": "ErCu4Al8", "space_group": "I4/mmm", "property": "electric field gradients and quadrupole couplings", "method": {"name": "r²SCAN", "program": "our DFT code", "known_error": "In our tests on 74 crystals, 83 quadrupole couplings of various elements lay typically 10% from the measured ones, and within 25% four times in five, though small ones can be far off."}, "notes": ["The gradients are for atoms at rest. Vzz is the tensor's principal value of largest size. A coupling is the size of eQVzz/h, for the isotope's tabulated quadrupole moment Q (Stone, IAEA, INDC(NDS)-0833, 2021). A site's number counts its element's sites in the structure's order.", "In our tests on five metals of lanthanides with 4f in the core, each relaxed in both codes, our DFT code's and VASP's gradients at atoms other than the lanthanide and Pt differed by up to a quarter, and small ones and their asymmetries by more.", "Any hyperfine field from the 4f moments of Er is left out.", "The remaining notes are on the crystal's structure and ground state.", "Er is calculated as trivalent, with its 4f electrons held in the core, so their moment and levels are left out. Its PAW file is pslibrary's, regenerated with an added f projector that was set by agreement with VASP."], "caution": "Some of these results are doubtful; see the notes after them.", "values": {"sites": {"Er": {"Vzz_1e21_V_per_m2": null}, "Cu": {"Vzz_1e21_V_per_m2": -2.13, "asymmetry": 0.58, "Vzz_axis": "at 18° to its shortest bond (to Cu)", "isotope": "63Cu", "quadrupole_coupling_size_MHz": 11.3, "highest_NQR_line_MHz": 5.97}, "Al1": {"Vzz_1e21_V_per_m2": 1.52, "asymmetry": 0.47, "isotope": "27Al", "quadrupole_coupling_size_MHz": 5.37, "highest_NQR_line_MHz": 1.55}, "Al2": {"Vzz_1e21_V_per_m2": 1.5, "asymmetry": 0.06, "isotope": "27Al", "quadrupole_coupling_size_MHz": 5.31, "highest_NQR_line_MHz": 1.59}}}, "structure": {"cell": {"a": 8.725, "c": 5.078}, "sites": [["Er", "2a", 0, 0, 0], ["Cu", "8f", 0.25, 0.25, 0.25], ["Al", "8i", 0.348, 0, 0], ["Al", "8j", 0.2815, 0.5, 0]], "relaxed_in": "r²SCAN", "starting_structure": "a calculated one from the Materials Project"}, "ground_state": {"method": "r²SCAN", "program": "our DFT code", "energy_above_hull_meV_per_atom": 0, "magnetic_order_without_4f_moments": "none"}, "notes_on_the_results": {"notes": ["In 10²¹ V/m², Vzz comes out as −0.49 (asymmetry 0.00) at Er. That isn't given as a value, since the 4f electrons are frozen as a round shell, which leaves out their own gradient.", "By Löwdin's projections, Cu's d orbitals hold 9.70 electrons, and dxy + dx²−y² − (dxz + dyz)/2 − dz² is −0.04, with z along the axis of Vzz. These counts move charge from anions to cations, so they compare only between sites with like neighbours, and to about 0.03 electron. A positive imbalance makes Vzz more positive, but uneven p orbitals, which aren't counted, often outweigh it.", "At Al1 and Al2, a coarser mesh of k-points may change the gradient by up to a quarter, or by 0.04 × 10²¹ V/m² where it is small."]}, "run_times": {"this_property": ["Our DFT code, r²SCAN single point with electric field gradients (13 atoms, 1,215 k-points): 9 s on 16 vCPUs (AMD EPYC).", "Our DFT code, r²SCAN single point with electric field gradients (13 atoms, 500 k-points): 15 s on 4 vCPUs (AMD EPYC).", "Our DFT code, r²SCAN single point (13 atoms, 500 k-points): 32 s on 4 vCPUs (AMD EPYC).", "Together these used 5.5 vCPU-minutes."]}}